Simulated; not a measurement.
{"formula": "La6Sb3Te2Se", "space_group": "C2/m", "property": "relaxed structure and formation energy", "method": {"name": "r²SCAN+rVV10", "program": "dft"}, "notes": ["A learned potential took the relaxation's first steps, and DFT finished it. No distortion of lower symmetry was looked for, except any that an order of spins or orbitals brings, so the crystal may be unstable against one.", "The values with spin–orbit coupling rest on a further run, with no atom moved. All the others leave it out.", "The hull is built from a list of measured and predicted phases of these elements, in the same method. Most of those were relaxed by a learned potential and then loosely by DFT, which in a few left the potential's cell as it was.", "The states at the Fermi level are averaged over about 0.1 eV.", "A label such as La1 counts that element's sites, in the structure's order.", "Our list of phases has no other structure of this formula, so none was compared."], "values": {"formation_energy_eV_per_atom": -1.776, "energy_above_hull_meV_per_atom": 14, "cohesive_energy_eV_per_atom": 5.23, "band_gap_eV": 0.0, "states_at_fermi_level_per_eV_per_atom": 0.41, "unenhanced_sommerfeld_coefficient_mJ_per_K2_per_mol_of_atoms": 0.97, "density_g_per_cm3": 6.36, "volume_Å3_per_atom": 33.35, "magnetic_order": "none", "formation_energy_with_spin_orbit_eV_per_atom": -1.776, "band_gap_with_spin_orbit_eV": 0.0, "states_at_fermi_level_with_spin_orbit_per_eV_per_atom": 0.41, "dimensions_of_bonding": 3, "is_polar": false, "nearest_neighbours_Å": {"La–Se": 3.15, "La–Sb": 3.18, "La–Te": 3.25}, "neighbours": {"La1": "1 Se at 3.15 Å, 3 Sb (2 at 3.19 and 1 at 3.25 Å) and 2 Te at 3.25 Å", "La2": "3 Sb (1 at 3.18 and 2 at 3.19 Å) and 3 Te (2 at 3.26 and 1 at 3.27 Å)", "La3": "2 Se at 3.18 Å, 3 Sb (1 at 3.21 and 2 at 3.26 Å) and 1 Te at 3.26 Å", "Sb1": "6 La (2 at 3.18 and 4 at 3.26 Å) [octahedron]", "Sb2": "6 La (4 at 3.19, 1 at 3.21 and 1 at 3.25 Å) [octahedron]", "Te": "6 La (2 at 3.25, 3 at 3.26 and 1 at 3.27 Å) [TeLa₆ octahedron]", "Se": "6 La (2 at 3.15 and 4 at 3.18 Å) [SeLa₆ octahedron]"}, "lowest_mixture_of_other_formulas": [{"formula": "La3Sb2Te", "space_group": "Immm", "share_of_atoms": 0.5, "formation_energy_eV_per_atom": -1.672, "structure_is_from": "Alexandria"}, {"formula": "La2SbTe", "space_group": "R-3m", "share_of_atoms": 0.333, "formation_energy_eV_per_atom": -1.725, "structure_is_by_analogy": true}, {"formula": "LaSe", "space_group": "Fm-3m", "share_of_atoms": 0.167, "formation_energy_eV_per_atom": -2.274, "structure_is_from": "the Materials Project"}], "energy_above_that_mixture_meV_per_atom": 14}, "structure": {"cell": {"a": 19.81, "b": 4.561, "c": 9.09, "beta": 102.96}, "sites": [["La", "4i", 0.1629, 0, 0.5766], ["La", "4i", 0.1646, 0, 0.0882], ["La", "4i", 0.4972, 0, 0.7422], ["Sb", "2a", 0, 0, 0], ["Sb", "4i", 0.3311, 0, 0.665], ["Te", "4i", 0.3341, 0, 0.1668], ["Se", "2c", 0, 0, 0.5]], "relaxed_in": "r²SCAN+rVV10", "before_relaxation": {"source": "a calculated one from the Alexandria database", "space_group": "C2/m", "cell": {"a": 19.876, "b": 4.573, "c": 9.113, "beta": 103.01}, "sites": [["La", "4i", 0.1626, 0, 0.5767], ["La", "4i", 0.1647, 0, 0.0881], ["La", "4i", 0.4973, 0, 0.7419], ["Sb", "2a", 0, 0, 0], ["Sb", "4i", 0.331, 0, 0.6649], ["Te", "4i", 0.3341, 0, 0.1668], ["Se", "2c", 0, 0, 0.5]]}}, "notes_on_the_results": {"notes": ["Through its 2 Te and 1 Se, La1 shares edges with 3 La, and corners with 9 La (La–Se/Te–La 89 to 180°). Through its 3 Te, La2 shares edges with 3 La, and corners with 9 La (La–Te–La 89 to 179°). Through its 1 Te and 2 Se, La3 shares edges with 3 La, and corners with 9 La (La–Se/Te–La 89 to 180°). That count leaves out Sb.", "The formation energy is relative to double hcp La, rhombohedral Sb, trigonal Te and trigonal Se.", "No lower state came from starting with parallel spins."], "on_the_method": {"known_error": "On compounds with a large volume per atom in our tests, it missed measured formation enthalpies by 0.06 eV per atom and volumes by 1.7% on average. Its competing phases and elements may have used any of our builds. Put on one zero, their energies agreed within 0.13 meV per atom in nine of ten, but about one magnetic run in fifty ended in another state."}}, "run_times": {"relaxation_and_ground_state": ["The learned potential PET-MAD, first guess at the structure, which DFT may not use (12 atoms): 13 s on 4 vCPUs (AMD EPYC).", "r²SCAN+rVV10 single point (12 atoms, 25 k-points, spin-polarised): 25 s on 4 vCPUs (AMD EPYC).", "r²SCAN+rVV10 single point, 4 runs (12 atoms): from 13 s (96 k-points, light settings) to 21 s (240 k-points) on 16 vCPUs (AMD EPYC), summing to 67 s.", "r²SCAN+rVV10 relaxation (12 atoms, 96 k-points, 5 steps): 21 s on 16 vCPUs (AMD EPYC).", "r²SCAN+rVV10 single point with band energies (12 atoms, 135 k-points, bands at 196 k-points): 31 s on 16 vCPUs (AMD EPYC).", "r²SCAN+rVV10 single point with density of states (12 atoms, 64 k-points, 512-point k-mesh for the density of states): 18 s on 16 vCPUs (AMD EPYC).", "r²SCAN+rVV10+SOC single point with density of states (12 atoms, 64 k-points, 512-point k-mesh for the density of states): 91 s on 16 vCPUs (AMD EPYC).", "Together these used 63 vCPU-minutes."]}}